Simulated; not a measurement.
{"formula": "YCoB5O10", "space_group": "P2_1/c", "property": "band gap and magnetic moments under pressure", "method": {"name": "r²SCAN+U (U = 2.3 eV on Co), from cells of slightly less and more volume with the shape and atoms relaxed, at 0 K", "program": "dft", "known_error": "In our tests of r²SCAN on nine mostly stiff crystals without moments, the gap's dE/d ln V was on average 1.0 eV from the measured one and its dE/dP 7 meV per GPa, though a soft crystal's error per GPa can be many times that, and those tests say nothing of a magnet's slopes."}, "notes": ["The remaining notes are on the crystal's structure and ground state.", "In our tests on oxides, the gap in r²SCAN with a U missed measured ones by 0.5 eV on average, and was about as often too wide as too narrow.", "r²SCAN+U can choose the wrong magnetic order, or give one to a crystal that really has none."], "caution": "Some of these results are doubtful; see the notes after them.", "structure": {"cell": {"a": 8.539, "b": 7.595, "c": 12.262, "beta": 130.3}, "sites": [["Y", "4e", 0.0564, 0.1846, 0.2405], ["Co", "4e", 0.4697, 0.5958, 0.8701], ["B", "4e", 0.085, 0.6745, 0.6035], ["B", "4e", 0.1511, 0.6006, 0.9919], ["B", "4e", 0.278, 0.0322, 0.0558], ["B", "4e", 0.3392, 0.5742, 0.2547], ["B", "4e", 0.4769, 0.1878, 0.9107], ["O", "4e", 0.0247, 0.7301, 0.9784], ["O", "4e", 0.0964, 0.1098, 0.9195], ["O", "4e", 0.1135, 0.5531, 0.8715], ["O", "4e", 0.1929, 0.7069, 0.2287], ["O", "4e", 0.2302, 0.5277, 0.6474], ["O", "4e", 0.3126, 0.0911, 0.8013], ["O", "4e", 0.3076, 0.5328, 0.1231], ["O", "4e", 0.3281, 0.6255, 0.5097], ["O", "4e", 0.4216, 0.1519, 0.4279], ["O", "4e", 0.4554, 0.1483, 0.1387]], "relaxed_in": "r²SCAN+U (U = 2.3 eV on Co)", "starting_structure": "a measured one from the Crystallography Open Database"}, "values": {"gap_slope_with_pressure_meV_per_GPa": null, "gap_slope_with_log_volume_eV": null, "least_direct_gap_slope_with_log_volume_eV": null, "log_moment_slope_with_log_volume": -0.02, "hydrostatic_bulk_modulus_GPa": 159}, "ground_state": {"method": "r²SCAN+U", "program": "dft", "energy_above_hull_meV_per_atom": 0, "band_gap_eV": 3.93, "magnetic_order": "ferromagnetic", "kind_of_order_is_decided_in_this_method": false}, "notes_on_the_results": {"notes": ["With 2% less and more volume (steps of 0.02 in ln V), and the shape and atoms relaxed, in the same magnetic order, the pressure changes by +3.30 and −3.04 GPa, which is a bulk modulus of 159 GPa. Each 1% of volume changes a by 0.50%, b by 0.33% and c by 0.46%, and the angles too.", "The r²SCAN+U gap changes by −58 meV when squeezed and by +1 meV when stretched. Those make no single slope. The squeezed side alone gives a dE/d ln V of 2.92 eV and the stretched side 0.03, and neither counts as a result.", "The least direct gap changes by −58 meV when squeezed and by +1 meV when stretched. Those make no single slope. The squeezed side alone gives a dE/d ln V of 2.88 eV and the stretched side 0.04, and neither counts as a result.", "The integral of the spin density's size, which is 0.18 μB per atom, changes by +0.04% when squeezed and by −0.02% when stretched, so d ln m/d ln V is −0.02. The net moment doesn't change.", "The remaining notes are on the crystal's structure and ground state.", "The magnetic order is undecided, since the lowest states are too close to rank with confidence."]}, "run_times": {"this_property": ["r²SCAN+U relaxation in a fixed cell, 9 runs (68 atoms, 75 k-points, spin-polarised): from 2.5 min (5 steps) to 5.5 min (7 steps) on 16 vCPUs (AMD EPYC), summing to 36 min.", "r²SCAN+U single point with band energies, 3 runs (68 atoms, 75 k-points, spin-polarised): from 90 s (bands at 51 k-points) to 2.1 min (bands at 52 k-points) on 16 vCPUs (AMD EPYC), summing to 5.4 min.", "Together these used 11 vCPU-hours."]}}